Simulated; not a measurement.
{"formula": "TiPtGe", "space_group": "F-43m", "property": "point defect", "of": {"defect": "In on Ge's site"}, "method": {"name": "r²SCAN supercell at one k-point, searched from several starting structures in PBEsol, corrected for its size, and set against HSE06's band edges", "program": "VASP 6.6.1, with our DFT code for the band edges and the permittivity, and pydefect 0.10.1 for the correction", "known_error": "Twenty-four acceptors' levels were 0.26 eV from measured ones on average, and mostly too deep; formation energies were 0.5 eV off for Schottky and Frenkel pairs, nearly all in halides, and a like calculation of neutral oxygen vacancies was 0.8 eV off."}, "notes": ["Charges from +1 to −1 were calculated, in a supercell of 48 atoms whose images lie 10.3 Å apart. There, at one mean-value k-point, away from Γ, VASP relaxed seven defect structures with PBEsol, and then, with r²SCAN, the best at each charge that the defect held. A relaxation stops, often at its first step in the second functional, once it is predicted to gain under 4 meV more in the first or 8 meV in the second, and that gain is counted. One that runs out of steps may have up to 50 meV left. The size correction (after Kumagai and Oba) uses a static permittivity of 22.", "This method can miss carriers that trap themselves on low-spin Co in its oxides, so it may miss one on Pt here, and a shallow level may in truth be deep.", "Only the nearest neighbours are listed, so longer bonds may be left out.", "The remaining notes are on the crystal's structure and ground state.", "In an intermetallic compound, boride, carbide or silicide of a transition metal, the gap in r²SCAN can be too wide as well as too narrow.", "With spin–orbit coupling a gap in r²SCAN is usually too narrow, so it needn't be nearer the real one than the gap without."], "caution": "Some of these results are doubtful; see the notes after them.", "values": {"host_band_gap_eV": 1.63, "stable_charges": [0, -1], "transition_levels": [{"charges": "0/-1", "above_valence_band_eV": 0.04, "below_conduction_band_eV": 1.58, "kind": "shallow acceptor"}], "formation_energy_with_fermi_level_at_valence_band_top_eV": {"0": 0.78, "-1": 0.82}, "formation_energy_with_fermi_level_in_mid_gap_eV": 0.01, "growth_for_these_energies": {"favours_the_defect": "most", "chemical_potentials_from_elements_at_0_K_eV": {"In": -0.22, "Ge": -0.86}, "in_equilibrium_with": ["solid Ti₅Ge₃ from the Materials Project", "solid PtIn₂ from the Materials Project", "solid Ti₂Pt₂In (structure by analogy)"]}}, "structure": {"cell": {"a": 5.948}, "sites": [["Ti", "4a", 0, 0, 0], ["Pt", "4c", 0.25, 0.25, 0.25], ["Ge", "4b", 0.5, 0.5, 0.5]], "relaxed_in": "r²SCAN", "starting_structure": "a calculated one from the Materials Project"}, "ground_state": {"method": "r²SCAN", "program": "our DFT code", "energy_above_hull_meV_per_atom": 0, "magnetic_order": "none"}, "notes_on_the_results": {"notes": ["Aligned by the mean electrostatic potential, HSE06's valence-band top lies 0.20 eV below r²SCAN's, and its conduction-band bottom 0.33 eV above r²SCAN's, whose gap is 1.09 eV with the supercell's settings. These values leave out spin–orbit coupling, which narrows the ground state's gap by 0.13 eV. Unless it is said below, a deep level stays put while those edges move, so its depth changes by that edge's shift.", "The level (0/−1) is shallow: no deeper state of its hole was found by a search that began in PBEsol, and a hydrogen-like model with a calculated band mass of 1.6 free-electron masses binds it by roughly 0.044 eV.", "At a charge of −1, it has 4 Pt at 2.67 Å and 6 Ti at 2.98 Å, where Ge had 4 Pt at 2.58 Å and 6 Ti at 2.97 Å.", "With the Fermi level at the valence-band top, the formation energy is 1.01 eV at a charge of +1. By these runs that charge is never stable, and in a larger cell the defect may not keep it.", "With the Fermi level less than 0.81 eV below the conduction-band bottom its energy is below zero, so it would form until it had pushed the Fermi level back."]}, "run_times": {"this_property": ["Our DFT code, r²SCAN single point (3 atoms, 6×6×6 k-mesh): 4 s on 4 vCPUs (AMD EPYC).", "Our DFT code, HSE06 single point with band energies (3 atoms, 7×7×7 k-mesh, bands at 3 k-points): 24 s on 16 vCPUs (AMD EPYC).", "Our DFT code, r²SCAN single point with band energies (3 atoms, 7×7×7 k-mesh, bands at 4 k-points): 6 s on 4 vCPUs (AMD EPYC).", "Our DFT code, r²SCAN DFPT Γ-point phonons, permittivity and Born charges with their ground state (3 atoms, 7×7×7 k-mesh, further k-points of its own for the field's response): 13 s on 4 vCPUs (AMD EPYC).", "pydefect, finite-size charge corrections, 7 runs: 2 s each on 4 vCPUs (Intel Xeon), summing to 14 s.", "Its runs, timed or not, include those on the perfect crystal, and any on an element, but not those behind its hull of competing phases."]}}